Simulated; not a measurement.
{"formula": "La7Ir2Sn2", "space_group": "Imm2", "property": "Bader charges", "method": {"name": "r²SCAN, with Bader's analysis of the density", "program": "our DFT code", "known_error": "In our tests on over 100 crystals, our DFT code's and VASP's mean charges of an element differed by 0.01 e in the median, and by about 0.3 e at most, in perchlorates, where our DFT code's match a calculation with all the electrons."}, "notes": ["Sites are numbered by element in the order of the structure's list, and are given only where an element's atoms differ by 0.05 e or more.", "A Bader charge is not an oxidation state: in a salt it's usually smaller, and in an alloy it also counts how the atoms share the space.", "Our own script averages the atoms' charges, and gives any maximum of the density on a bond between two like atoms of a non-metal or metalloid to those atoms.", "Electrons between the atoms, as in an electride, count as an atom's unless the density has a maximum there.", "The values leave out spin–orbit coupling."], "caution": "The crystal's structure or ground state is in some doubt; see the notes after the results.", "values": {"mean_charges_e": {"La": 1.15, "Ir": -2.14, "Sn": -1.89}, "charges_of_unlike_sites_e": {"La1": 1.27, "La2": 1.13, "La3": 1.03, "La4": 1.24}, "mean_basin_volumes_Å3": {"La": 26.7, "Ir": 35.5, "Sn": 42.6}}, "structure": {"cell": {"a": 4.521, "b": 15.117, "c": 10.04}, "sites": [["La", "2a", 0, 0, 0], ["La", "4d", 0, 0.1013, 0.4101], ["La", "4d", 0, 0.33, 0.6504], ["La", "4d", 0, 0.3775, 0.2222], ["Ir", "2a", 0, 0, 0.6719], ["Ir", "2b", 0, 0.5, 0.7253], ["Sn", "4d", 0, 0.2286, 0.9377]], "relaxed_in": "r²SCAN", "starting_structure": "a calculated one from the Alexandria database"}, "ground_state": {"method": "r²SCAN", "program": "our DFT code", "energy_above_hull_meV_per_atom": 96, "magnetic_order": "ferromagnetic"}, "notes_on_the_results": {"notes": ["The remaining notes are on the crystal's structure and ground state.", "DFT often gives a metal weak moments that the real one lacks, so this one's may not be real."]}, "run_times": {"this_property": ["Our DFT code, r²SCAN single point with Bader charges (11 atoms, 288 k-points, spin-polarised): 7.3 min on 16 vCPUs (AMD EPYC)."]}}